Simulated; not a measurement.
{"formula": "Ag2Mn(BO3)2", "space_group": "R-3", "property": "relaxed structure and formation energy", "method": {"name": "r²SCAN+U (U = 1.7 eV on Mn)", "program": "dft", "known_error": "On oxides and halides with a U in our tests, it missed measured formation enthalpies by 0.03 eV per atom and volumes by 1% on average. Its competing phases and elements may have used any of our builds. Put on one zero, their energies agreed within 0.13 meV per atom in nine of ten, but about one magnetic run in fifty ended in another state."}, "notes": ["The hull is built from a list of measured and predicted phases of these elements, in the same method. Most of those were relaxed by a learned potential and then loosely by DFT, which in a few left the potential's cell as it was.", "The energies of the metals with a U, and of O₂, F₂ and Cl₂, each have a shift that is fitted to measured formation enthalpies.", "The formation energy is relative to fcc Ag, Mn's fitted energy, α-rhombohedral B and O₂'s fitted energy.", "Our list of phases has no other structure of this formula, so none was compared.", "Its gap is called direct or indirect in the zone of the magnetic cell, which is twice as large as the crystal's primitive cell and folds its bands.", "In our tests on oxides, the gap in r²SCAN with a U missed measured ones by 0.5 eV on average, and was about as often too wide as too narrow.", "r²SCAN+U can choose the wrong magnetic order, or give one to a crystal that really has none."], "values": {"formation_energy_eV_per_atom": -1.748, "energy_above_hull_meV_per_atom": 45, "band_gap_eV": 1.6, "gap_is_direct": true, "least_direct_gap_eV": 1.6, "density_g_per_cm3": 5.57, "volume_Å3_per_atom": 10.52, "magnetic_order": "antiferromagnetic", "kind_of_order_is_decided_in_this_method": true, "net_moment_μB_per_formula_unit": 0.0, "dimensions_of_bonding": 3, "is_polar": false, "nearest_neighbours_Å": {"B–O": 1.38, "Mn–O": 1.91, "Ag–O": 2.38}, "neighbours": {"Ag": "6 O (3 at 2.38 and 3 at 2.68 Å) and 3 Ag at 2.90 Å [3 more O at 3.17 Å]", "Mn": "6 O at 1.91 Å [MnO₆ octahedron]", "B": "3 O at 1.38 Å", "O": "1 B at 1.38 Å, 1 Mn at 1.91 Å (B–O–Mn 129°) and 2 Ag at 2.38 and 2.68 Å"}, "shortest_distances_of_other_pairs_Å": {"Ag–Mn": 3.3}, "lowest_mixture_of_other_formulas": [{"formula": "AgB3O5", "space_group": "Pna2_1", "share_of_atoms": 0.545, "formation_energy_eV_per_atom": -2.272, "structure_is_by_analogy": true}, {"formula": "Ag4Mn3O8", "space_group": "R32", "share_of_atoms": 0.455, "formation_energy_eV_per_atom": -1.216, "structure_is_from": "the Materials Project"}], "energy_above_that_mixture_meV_per_atom": 45}, "structure": {"cell": {"a": 4.819, "c": 17.269}, "sites": [["Ag", "6c", 0, 0, 0.1908], ["Mn", "3a", 0, 0, 0], ["B", "6c", 0, 0, 0.3938], ["O", "18f", 0.0221, 0.4165, 0.2689]], "relaxed_in": "r²SCAN+U (U = 1.7 eV on Mn)", "before_relaxation": {"source": "a calculated one from the Open Quantum Materials Database", "space_group": "P-1", "cell": {"a": 4.908, "b": 4.919, "c": 6.155, "alpha": 66.9, "beta": 89.72, "gamma": 60.28}, "sites": [["Ag", "2i", 0.2003, 0.6079, 0.5843], ["Mn", "1a", 0, 0, 0], ["B", "2i", 0.3926, 0.211, 0.19], ["O", "2i", 0.1551, 0.5073, 0.2055], ["O", "2i", 0.2971, 0.8586, 0.7993], ["O", "2i", 0.3327, 0.9596, 0.2027]]}}, "notes_on_the_results": {"notes": ["DFT reaches this structure both by itself and after a learned potential has taken the relaxation's first steps. No distortion of lower symmetry was looked for, except any that an order of spins or orbitals brings, so the crystal may be unstable against one.", "The crystal's relaxation began in space group P-1 with 11 atoms in the primitive cell, and ended within 0.03 Å of the higher symmetry of space group R-3.", "Through its 6 O, Ag shares a face with 1 Mn, edges with 3 Ag, and corners with 3 Mn and 6 B. Through its 6 O, Mn shares faces with 2 Ag, and corners with 6 Ag and 6 B. Through its 3 O, B shares corners with 6 Ag and 3 Mn.", "Occupations of the d shells' natural orbitals, out of 1 for each spin, with U = 1.7 eV on Mn: Mn, majority 0.99 × 3, 0.50 × 2 and minority 0.30 × 2, 0.12 × 2, 0.10."]}, "run_times": {"relaxation_and_ground_state": ["The learned potential PET-OMat, first guess at the structure, which DFT may not use (11 atoms): 8 s on 4 vCPUs (Intel Xeon).", "r²SCAN+U single point, 5 runs (spin-polarised): from 8 s (11 atoms, 4×4×4 k-mesh, light settings) to 18 s (11 atoms, 320 k-points) on 4 vCPUs (AMD EPYC), summing to 72 s.", "r²SCAN+U single point, 4 runs (spin-polarised): from 6 s (22 atoms, 32 k-points, light settings) to 11 s (44 atoms, 16 k-points, light settings) on 16 vCPUs (AMD EPYC), summing to 35 s.", "r²SCAN+U relaxation, 4 runs (spin-polarised): from 11 s (11 atoms, 80 k-points, 5 steps) to 27 s (22 atoms, 200 k-points, 2 steps) on 16 vCPUs (AMD EPYC), summing to 77 s.", "r²SCAN+U single point (11 atoms, 4×4×4 k-mesh, light settings): 5 s on 4 vCPUs (AMD EPYC).", "r²SCAN+U single point with band energies, 3 runs (22 atoms, 200 k-points, spin-polarised): from 24 s (bands at 15 k-points) to 36 s (bands at 163 k-points) on 16 vCPUs (AMD EPYC), summing to 93 s.", "Together these used 60 vCPU-minutes."]}}